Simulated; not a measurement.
{"formula": "TaNb2Te6", "space_group": "C2/m", "property": "relaxed structure and formation energy", "method": {"name": "r²SCAN+rVV10", "program": "dft", "known_error": "On layered crystals in our tests, it missed measured formation enthalpies by 0.08 eV per atom and volumes by 1.9% on average. Its competing phases and elements may have used any of our builds. Put on one zero, their energies agreed within 0.13 meV per atom in nine of ten, but about one magnetic run in fifty ended in another state."}, "notes": ["A learned potential took the relaxation's first steps, and DFT finished it. No distortion of lower symmetry was looked for, except any that an order of spins or orbitals brings, so the crystal may be unstable against one.", "The values with spin–orbit coupling rest on a further run, with no atom moved. All the others leave it out.", "The hull is built from a list of measured and predicted phases of these elements, in the same method. Most of those were relaxed by a learned potential and then loosely by DFT, which in a few left the potential's cell as it was.", "In our tests the cohesive energies of 22 transition metals missed by 0.4 eV per atom on average, and a compound carries its elements' errors in proportion.", "The states at the Fermi level are averaged over about 0.1 eV.", "A label such as Te1 counts that element's sites, in the structure's order.", "The formation energy is relative to bcc Ta, bcc Nb and trigonal Te."], "structure": {"cell": {"a": 14.824, "b": 3.66, "c": 9.443, "beta": 110.77}, "sites": [["Ta", "2a", 0, 0, 0], ["Nb", "4i", 0.362, 0, 0.7111], ["Te", "4i", 0.0043, 0, 0.3063], ["Te", "4i", 0.2954, 0, 0.381], ["Te", "4i", 0.3527, 0, 0.9884]], "relaxed_in": "r²SCAN+rVV10", "before_relaxation": {"source": "a calculated one, made by putting other elements into a structure from the Materials Project or the Crystallography Open Database and relaxing it with the learned potential PET-OMat", "space_group": "C2/m", "cell": {"a": 15.078, "b": 3.675, "c": 9.548, "beta": 111.65}, "sites": [["Ta", "2a", 0, 0, 0], ["Nb", "4i", 0.3639, 0, 0.7129], ["Te", "4i", 0.0049, 0, 0.3066], ["Te", "4i", 0.2933, 0, 0.383], ["Te", "4i", 0.3529, 0, 0.9877]]}}, "values": {"formation_energy_eV_per_atom": -0.501, "energy_above_hull_meV_per_atom": 10, "cohesive_energy_eV_per_atom": 4.6, "band_gap_eV": 0.0, "states_at_fermi_level_per_eV_per_atom": 0.35, "unenhanced_sommerfeld_coefficient_mJ_per_K2_per_mol_of_atoms": 0.83, "density_g_per_cm3": 7.85, "volume_Å3_per_atom": 26.62, "magnetic_order": "none", "formation_energy_with_spin_orbit_eV_per_atom": -0.497, "band_gap_with_spin_orbit_eV": 0.0, "states_at_fermi_level_with_spin_orbit_per_eV_per_atom": 0.34, "dimensions_of_bonding": 2, "is_polar": false, "nearest_neighbours_Å": {"Nb–Te": 2.67, "Ta–Te": 2.82}, "neighbours": {"Ta": "6 Te (4 at 2.82 and 2 at 2.87 Å), 4 Nb at 3.32 Å and 2 Ta at 3.66 Å [TaTe₆ octahedron, angles 77 to 103°]", "Nb": "6 Te at 2.67 to 2.92 Å and 2 Ta at 3.32 Å [NbTe₆ octahedron, angles 75 to 110°]", "Te1": "2 Nb at 2.74 Å and 1 Ta at 2.87 Å", "Te2": "3 Nb (2 at 2.85 and 1 at 2.92 Å)", "Te3": "1 Nb at 2.67 Å and 2 Ta at 2.82 Å"}, "shortest_distances_of_other_pairs_Å": {"Nb–Nb": 3.66}, "lowest_mixture_of_other_formulas": [{"formula": "NbTe2", "space_group": "C2/m", "share_of_atoms": 0.667, "formation_energy_eV_per_atom": -0.547, "structure_is_from": "the Materials Project"}, {"formula": "TaTe2", "space_group": "C2/m", "share_of_atoms": 0.333, "formation_energy_eV_per_atom": -0.428, "structure_is_from": "the Materials Project"}], "energy_above_that_mixture_meV_per_atom": 6}, "notes_on_the_results": {"notes": ["Through its 6 Te, Ta shares edges with 2 Ta and 4 Nb. Through its 6 Te, Nb shares edges with 2 Ta and 4 Nb.", "The strongest bonds, judged by their lengths, form layers, and the shortest contact between those is Te–Te at 3.63 Å.", "The crystal lies 10 meV per atom above another structure of this formula, one built by analogy with a form of MnNb₂Te₆, in space group Cm. That structure has a formation energy of −0.511 eV per atom and 26.7 Å³ per atom, and is listed with 9 atoms in its primitive cell. On its own mesh of k-points, that structure's gap is zero in r²SCAN+rVV10.", "No lower state came from starting with parallel or opposed spins."]}, "run_times": {"relaxation_and_ground_state": ["The learned potential PET-MAD, first guess at the structure, which DFT may not use (9 atoms): 12 s on 4 vCPUs (AMD EPYC).", "r²SCAN+rVV10 single point, 4 runs (9 atoms): from 12 s (160 k-points, light settings) to 16 s (36 k-points, spin-polarised) on 4 vCPUs (AMD EPYC), summing to 54 s.", "r²SCAN+rVV10 single point, 8 runs (spin-polarised, light settings): from 9 s (9 atoms, 144 k-points) to 28 s (18 atoms, 72 k-points) on 16 vCPUs (AMD EPYC), summing to 2.1 min.", "r²SCAN+rVV10 relaxation, 2 runs (9 atoms): 21 s (144 k-points, 8 steps) and 22 s (441 k-points, 5 steps) on 16 vCPUs (AMD EPYC).", "r²SCAN+rVV10 single point with band energies (9 atoms, 225 k-points, bands at 268 k-points): 14 s on 16 vCPUs (AMD EPYC).", "r²SCAN+rVV10 single point with density of states (9 atoms, 96 k-points, 768-point k-mesh for the density of states): 13 s on 16 vCPUs (AMD EPYC).", "r²SCAN+rVV10+SOC single point with density of states (9 atoms, 96 k-points, 768-point k-mesh for the density of states): 37 s on 16 vCPUs (AMD EPYC).", "Together these used 66 vCPU-minutes."]}}